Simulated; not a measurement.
{"formula": "Gd2AuGe", "space_group": "Amm2", "property": "magnetic ground state among collinear orders", "method": {"name": "r²SCAN", "program": "dft", "known_error": "On compounds whose moments are Gd's in our tests, it told rightly whether a magnet has a net moment or is an antiferromagnet in 74 of 88, and gave a net moment to 14 of the 68 antiferromagnets. Its competing phases and elements may have used any of our builds. Put on one zero, their energies agreed within 0.13 meV per atom in nine of ten, but about one magnetic run in fifty ended in another state."}, "notes": ["The moments are spins alone, and a site's is that within a sphere whose radius is about 0.4 of its atom's shortest bond.", "A label such as Gd1 counts that element's sites, in the structure's order.", "The values with spin–orbit coupling rest on a further run, with no atom moved and the spins started along c. All the others leave it out.", "The polarisation is averaged over about 0.1 eV.", "r²SCAN can choose the wrong magnetic order in a metal."], "caution": "Some of these results are doubtful; see the notes after them.", "structure": {"cell": {"a": 4.293, "b": 4.115, "c": 11.041}, "sites": [["Gd", "2a", 0, 0, 0], ["Gd", "2b", 0.5, 0, 0.2774], ["Au", "2a", 0, 0, 0.7216], ["Ge", "2b", 0.5, 0, 0.5547]], "relaxed_in": "r²SCAN", "starting_structure": "a calculated one from the Open Quantum Materials Database"}, "values": {"magnetic_order": "ferromagnetic", "kind_of_order_is_decided_in_this_method": true, "net_moment_μB_per_formula_unit": 14.69, "magnetisation_T": 1.76, "site_moments_μB": {"Gd1": 7.12, "Gd2": 7.13, "Ge": -0.11}, "spin_polarisation_at_fermi_level_percent": 59, "with_spin_orbit": {"sizes_of_spin_moments_μB": {"Gd": 7.1}, "net_spin_moment_μB_per_formula_unit": 14.61}, "without_it_on_the_same_k_points": {"sizes_of_spin_moments_μB": {"Gd": 7.13}, "net_spin_moment_μB_per_formula_unit": 14.7}, "list_of_orders": [{"order": "parallel spins", "energy_meV_per_magnetic_atom": 0}, {"order": "spins opposed in all of the Gd1–Gd2 pairs at 3.74 Å, none at 3.86 Å and all of the Gd1–Gd1 pairs at 5.89 Å", "energy_meV_per_magnetic_atom": 11.1}, {"order": "spins opposed in none of the Gd1–Gd2 pairs at 3.74 Å, all at 3.86 Å and all of the Gd1–Gd1 pairs at 5.89 Å", "energy_meV_per_magnetic_atom": 13.0}]}, "ground_state": {"method": "r²SCAN", "program": "dft", "energy_above_hull_meV_per_atom": 1}, "notes_on_the_results": {"notes": ["By their coarse meshes of k-points, the list's energies can be several meV off.", "This is the lowest state found from ten collinear starts. The list's distances and energies, per Gd, are from rougher runs with fewer k-points, on the structure relaxed from parallel spins. With the two compared states relaxed and with the full k-points, the best other state lies 7.3 meV per Gd higher. The list leaves out further states, from +14.6 up."]}}